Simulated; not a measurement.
{"formula": "ZrIr6Al5", "space_group": "Cmmm", "property": "orbital make-up of the electronic states", "method": {"name": "r²SCAN, with Löwdin's projections of the states", "program": "our DFT code", "known_error": "In our tests on 61 crystals, our DFT code and VASP agreed within 0.05 eV on a centre and 1 point on a share nine times in ten, but another choice of orbitals often changes a share by 10 to 60% of itself, and typically moves a centre by 0.1 eV, or by 0.3 for an early metal's d and 0.7 for a metal's p."}, "notes": ["Our DFT code projects the states on free atoms' orbitals, made orthogonal by Löwdin's method, and our own script averages over energy, so counts and shares are approximate.", "A shell's centre is the mean energy of the middle 80% of its filled states, over all its element's atoms, and its marks are the means around their 10% and 90% points. Its count includes its share of the bonds, so a formally empty shell has one too.", "Energies are from the Fermi level, and states are counted down to −12 eV, or −17 for Zr 4d and Al 3p. A shell may have gaps between its marks, so its centre is a mean and needn't be a level. Weight in a distant band can pull a mark far out, and the centre too.", "Densities of states are of both spins, and are converged to about 5%, except beside narrow peaks and in dips. Those at the Fermi level are averaged over about 0.1 eV, so beside a steep edge they take in its tail.", "The rest of the states lies in shells that aren't named, such as most elements' outer s, or in no orbital, as between the atoms. Most metals' empty p shells aren't projected on, so their neighbours' counts and shares take in part of that weight.", "These states are calculated without spin–orbit coupling, which would split Ir 5d."], "values": {"filled_shells": {"Zr 4d": {"electrons_per_atom": 3.0, "centre_eV": -4.12, "lower_mark_eV": -6.8, "upper_mark_eV": -1.5}, "Ir 5d": {"electrons_per_atom": 8.1, "centre_eV": -3.59, "lower_mark_eV": -6.1, "upper_mark_eV": -1.6}, "Al 3p": {"electrons_per_atom": 2.2, "centre_eV": -5.01, "lower_mark_eV": -8.7, "upper_mark_eV": -1.8}}, "states_at_the_fermi_level_per_eV_per_atom": 0.24, "mean_states_per_eV_per_atom_in_ranges_from_the_fermi_level": {"−1.5 to 0 eV": 0.29, "−0.3 to 0 eV": 0.26, "0 to 0.3 eV": 0.24, "0 to 1.5 eV": 0.39}, "shares_at_the_fermi_level_percent": {"Ir 5d": 57, "Al 3p": 18, "Zr 4d": 7, "the rest": 18}, "states_at_the_fermi_level_per_eV_per_atom_of_its_element": {"Zr 4d": 0.21, "Ir 5d": 0.28, "Al 3p": 0.1}}, "structure": {"cell": {"a": 4.182, "b": 12.563, "c": 6.519}, "sites": [["Zr", "2a", 0, 0, 0], ["Ir", "4l", 0, 0.5, 0.266], ["Ir", "8n", 0, 0.1696, 0.259], ["Al", "2d", 0, 0, 0.5], ["Al", "4i", 0, 0.3289, 0], ["Al", "4j", 0, 0.3342, 0.5]], "relaxed_in": "r²SCAN", "starting_structure": "a calculated one from the Alexandria database"}, "ground_state": {"method": "r²SCAN", "program": "our DFT code", "energy_above_hull_meV_per_atom": 51, "magnetic_order": "none"}, "notes_on_the_results": {"notes": ["Within 1.5 eV of the Fermi level the density of states, per eV and atom and averaged over about 0.1 eV, is highest (0.76) at +1.25 eV. Within 1.5 eV of the Fermi level it is lowest (0.19) at −0.65 eV."]}, "run_times": {"this_property": ["Our DFT code, r²SCAN single point with density of states (12 atoms, 486 k-points, 2,890-point k-mesh for the density of states): 41 s on 16 vCPUs (AMD EPYC)."]}}